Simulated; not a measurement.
{"formula": "YSb2", "space_group": "Pnma", "property": "orbital make-up of the electronic states", "method": {"name": "r²SCAN+rVV10, with Löwdin's projections of the states", "program": "our DFT code", "known_error": "In our tests on 61 crystals, our DFT code and VASP agreed within 0.05 eV on a centre and 1 point on a share nine times in ten, but another choice of orbitals often changes a share by 10 to 60% of itself, and typically moves a centre by 0.1 eV, or by 0.3 for an early metal's d and 0.7 for a metal's p."}, "notes": ["Our DFT code projects the states on free atoms' orbitals, made orthogonal by Löwdin's method, and our own script averages over energy, so counts and shares are approximate.", "A shell's centre is the mean energy of the middle 80% of its filled states, over all its element's atoms, and its marks are the means around their 10% and 90% points. Its count includes its share of the bonds, so a formally empty shell has one too.", "Energies are from the Fermi level, and states are counted down to −17 eV. A shell may have gaps between its marks, so its centre is a mean and needn't be a level. Weight in a distant band can pull a mark far out, and the centre too.", "Densities of states are of both spins, and are converged to about 5%, except beside narrow peaks and in dips. Those at the Fermi level are averaged over about 0.1 eV, so beside a steep edge they take in its tail.", "The rest of the states lies in shells that aren't named, such as most elements' outer s, or in no orbital, as between the atoms. Most metals' empty p shells aren't projected on, so their neighbours' counts and shares take in part of that weight.", "The d shell of Y is wide enough to take in part of the neighbours' states, so its weight in the filled states and at the Fermi level can be too high.", "These states are calculated without spin–orbit coupling, which would split Sb 5p."], "structure": {"cell": {"a": 7.545, "b": 4.098, "c": 10.587}, "sites": [["Y", "4c", 0.2199, 0.25, 0.1518], ["Sb", "4c", 0.1031, 0.25, 0.84], ["Sb", "4c", 0.1283, 0.25, 0.4482]], "relaxed_in": "r²SCAN+rVV10", "starting_structure": "a calculated one from the Alexandria database"}, "values": {"filled_shells": {"Y 4d": {"electrons_per_atom": 2.2, "centre_eV": -2.44, "lower_mark_eV": null, "upper_mark_eV": -0.4}, "Sb 5s": {"electrons_per_atom": 1.6, "centre_eV": -9.17, "lower_mark_eV": -11.2, "upper_mark_eV": -5.2}, "Sb 5p": {"electrons_per_atom": 3.5, "centre_eV": -2.6, "lower_mark_eV": -5.9, "upper_mark_eV": -0.7}}, "states_at_the_fermi_level_per_eV_per_atom": 0.55, "mean_states_per_eV_per_atom_in_ranges_from_the_fermi_level": {"−1.5 to 0 eV": 0.65, "−0.3 to 0 eV": 0.57, "0 to 0.3 eV": 0.43, "0 to 1.5 eV": 0.25}, "shares_at_the_fermi_level_percent": {"Sb 5p": 60, "Y 4d": 32, "Sb 5s": 5, "the rest": 4}, "states_at_the_fermi_level_per_eV_per_atom_of_its_element": {"Y 4d": 0.52, "Sb 5s": 0.039, "Sb 5p": 0.49}}, "ground_state": {"method": "r²SCAN+rVV10", "program": "our DFT code", "energy_above_hull_meV_per_atom": 59, "magnetic_order": "none"}, "notes_on_the_results": {"notes": ["Part of Y 4d lies far down, among the s bands, which pull its lower mark down to −8.3 eV, so that isn't given as a value.", "Within 1.5 eV of the Fermi level the density of states, per eV and atom and averaged over about 0.1 eV, is highest (1.02) at −1.35 eV. It stays above half of that from −2.98 to −0.88 eV, which reaches beyond those 1.5 eV. Within 1.5 eV of the Fermi level it is lowest (0.095) at +1.25 eV.", "The remaining notes are on the crystal's structure and ground state.", "Another structure of this formula, one built by analogy with a form of TbSb₂, in space group Cmce, lies 13 meV per atom below the crystal."]}, "run_times": {"this_property": ["Our DFT code, r²SCAN+rVV10 single point with density of states (12 atoms, 180 k-points, 1,008-point k-mesh for the density of states): 48 s on 16 vCPUs (Intel Xeon)."]}}